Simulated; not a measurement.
{"formula": "Cr3Fe3SiAs2", "space_group": "P-62m", "property": "orbital make-up of the electronic states", "method": {"name": "r²SCAN, with Löwdin's projections of the states", "program": "our DFT code", "known_error": "In our tests on 61 crystals, our DFT code and VASP agreed within 0.05 eV on a centre and 1 point on a share nine times in ten, but another choice of orbitals often changes a share by 10 to 60% of itself, and typically moves a centre by 0.1 eV, or by 0.3 for an early metal's d and 0.7 for a metal's p."}, "notes": ["Our DFT code projects the states on free atoms' orbitals, made orthogonal by Löwdin's method, and our own script averages over energy, so counts and shares are approximate.", "A shell's centre is the mean energy of the middle 80% of its filled states, over all its element's atoms, and its marks are the means around their 10% and 90% points. Its count includes its share of the bonds, so a formally empty shell has one too.", "Energies are from the Fermi level, and states are counted down to −12 eV, or −17 for Cr 3d, Si 3p, As 4s and As 4p. A shell may have gaps between its marks, so its centre is a mean and needn't be a level. Weight in a distant band can pull a mark far out, and the centre too.", "Densities of states are of both spins, and are converged to about 5%, except beside narrow peaks and in dips. Those at the Fermi level are averaged over about 0.1 eV, so beside a steep edge they take in its tail.", "The rest of the states lies in shells that aren't named, such as most elements' outer s, or in no orbital, as between the atoms. Most metals' empty p shells aren't projected on, so their neighbours' counts and shares take in part of that weight.", "The remaining notes are on the crystal's structure and ground state.", "r²SCAN puts the magnetic metals Cr, Fe and Co too low in energy beside many of their compounds, so one that has been made can seem unstable, most of all where that element is among its competing phases.", "r²SCAN can give a metal moments that are too large, or that the real one lacks, and can choose the wrong order.", "r²SCAN's large moments on Cr made several metals' volumes over 5% too large in our tests."], "caution": "The crystal's structure or ground state is in some doubt; see the notes after the results.", "values": {"filled_shells": {"Cr 3d": {"electrons_per_atom": 5.1, "centre_eV": -2.12, "lower_mark_eV": -5.0, "upper_mark_eV": -0.6}, "Fe 3d": {"electrons_per_atom": 6.9, "centre_eV": -2.53, "lower_mark_eV": -4.8, "upper_mark_eV": -0.7}, "Si 3p": {"electrons_per_atom": 3.1, "centre_eV": -4.39, "lower_mark_eV": -6.5, "upper_mark_eV": -2.1}, "As 4s": {"electrons_per_atom": 1.5, "centre_eV": -12.52, "lower_mark_eV": -13.4, "upper_mark_eV": -8.9}, "As 4p": {"electrons_per_atom": 3.9, "centre_eV": -4.73, "lower_mark_eV": -6.6, "upper_mark_eV": -2.0}}, "states_at_the_fermi_level_per_eV_per_atom": 0.58, "mean_states_per_eV_per_atom_in_ranges_from_the_fermi_level": {"−1.5 to 0 eV": 0.96, "−0.3 to 0 eV": 0.51, "0 to 0.3 eV": 0.55, "0 to 1.5 eV": 0.66}, "shares_at_the_fermi_level_percent": {"Cr 3d": 43, "Fe 3d": 41, "As 4p": 6, "Si 3p": 3, "As 4s": 1, "the rest": 6}, "states_at_the_fermi_level_per_eV_per_atom_of_its_element": {"Cr 3d": 0.75, "Fe 3d": 0.72, "Si 3p": 0.14, "As 4s": 0.025, "As 4p": 0.17}}, "structure": {"cell": {"a": 6.233, "c": 3.543}, "sites": [["Cr", "3f", 0.3958, 0, 0], ["Fe", "3g", 0.7557, 0, 0.5], ["Si", "1a", 0, 0, 0], ["As", "2d", "1/3", "2/3", 0.5]], "relaxed_in": "r²SCAN", "starting_structure": "a calculated one from the Materials Project"}, "ground_state": {"method": "r²SCAN", "program": "our DFT code", "energy_above_hull_meV_per_atom": 103, "magnetic_order": "antiferromagnetic"}, "notes_on_the_results": {"notes": ["Within 1.5 eV of the Fermi level the density of states, per eV and atom and averaged over about 0.1 eV, is highest (1.58) at −1.35 eV. Within 1.5 eV of the Fermi level it is lowest (0.47) at −0.20 eV.", "The remaining notes are on the crystal's structure and ground state.", "A non-collinear magnetic order, of which none was calculated, is likely to be lower.", "In its magnetic order, a distortion strains the crystal by up to 0.4% and shifts atoms by up to 0.07 Å, which is averaged out in the structure that is given."]}, "run_times": {"this_property": ["Our DFT code, r²SCAN single point with density of states (18 atoms, 240 k-points, 1,254-point k-mesh for the density of states, spin-polarised): 1.7 min on 16 vCPUs (AMD EPYC)."]}}